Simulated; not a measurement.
{"formula": "Am2OCl8", "space_group": "Immm", "property": "magnetic ground state among collinear orders", "method": {"name": "r²SCAN+rVV10", "program": "dft", "known_error": "On compounds of Ce, Yb and the actinides in our tests, it told rightly whether a magnet has a net moment or is an antiferromagnet in 29 of 41, and gave moments to 30 of 43 that have no magnetic order."}, "notes": ["The moments are spins alone, and a site's is that within a sphere whose radius is about 0.4 of its atom's shortest bond.", "A label such as Cl1 counts that element's sites, in the structure's order.", "The values with spin–orbit coupling rest on a further run, with no atom moved and the spins started along c. All the others leave it out.", "Nearly all the compounds of Am from which the hull is built are copies of like elements' compounds, so a missing competing phase is likelier than usual.", "A partly filled 5f shell has several states in r²SCAN, and a calculation can end in one that is up to 0.1 eV per atom above the lowest, with another gap and another ranking of the magnetic orders. In our tests against measurement, r²SCAN bound trivalent americium too weakly, by about 0.8 eV for each Am atom, and tetravalent by 0.4. So it can make americium divalent where it really isn't.", "The moments on americium are the spins alone, without the orbital moment, which opposes the spin and is usually as large or larger. The real moments on americium, and their order, may be quite different, or they may vanish.", "r²SCAN+rVV10 can give a metal moments that are too large, or that the real one lacks, and can choose the wrong order."], "caution": "Some of these results are doubtful; see the notes after them.", "values": {"magnetic_order": "antiferromagnetic", "kind_of_order_is_decided_in_this_method": false, "net_moment_μB_per_formula_unit": 0.0, "site_moments_μB": {"Am": [4.3, -4.3], "Cl1": [0.28, -0.28], "Cl2": [0.08, -0.08], "Cl3": [0.25, -0.25]}, "with_spin_orbit": {"sizes_of_spin_moments_μB": {"Am": 4.03, "Cl": {"from": 0.06, "to": 0.24}}}, "without_it_on_the_same_k_points": {"sizes_of_spin_moments_μB": {"Am": 4.3, "Cl": {"from": 0.08, "to": 0.28}}}, "list_of_orders": [{"order": "parallel spins", "energy_meV_per_magnetic_atom": 0}, {"order": "the ground state's order (spins opposed in all of the Am–Am pairs at 4.04 Å, none at 5.35 Å and none at 6.00 Å)", "energy_meV_per_magnetic_atom": 3.4}, {"order": "spins opposed in none of the Am–Am pairs at 4.04 Å, none at 5.35 Å and half at 6.00 Å", "energy_meV_per_magnetic_atom": 24}, {"order": "spins opposed in all of the Am–Am pairs at 4.04 Å, none at 5.35 Å and half at 6.00 Å", "energy_meV_per_magnetic_atom": 30}, {"order": "spins opposed in all of the Am–Am pairs at 4.04 Å, all at 5.35 Å and half at 6.00 Å", "energy_meV_per_magnetic_atom": 38}]}, "structure": {"cell": {"a": 5.347, "b": 8.758, "c": 14.182}, "sites": [["Am", "4i", 0, 0, 0.1424], ["O", "2a", 0, 0, 0], ["Cl", "4i", 0, 0, 0.32], ["Cl", "4j", 0.5, 0, 0.1372], ["Cl", "8l", 0, 0.2844, 0.1403]], "relaxed_in": "r²SCAN+rVV10", "starting_structure": "a guess, made by putting other elements into another crystal's structure, with its cell estimated from like compounds, by learned potentials and a fit to DFT's volumes"}, "ground_state": {"method": "r²SCAN+rVV10", "program": "dft", "energy_above_hull_meV_per_atom": 251}, "notes_on_the_results": {"notes": ["By their coarse meshes of k-points, the list's energies can be several meV off.", "The crystal's relaxation moved far from the starting structure.", "The magnetic order is undecided, since the lowest states are too close to rank with confidence. One of them has a net moment of 8.0 μB per formula unit, and the values are for another. Spins are opposed in all of the Am–Am pairs at 4.04 Å and in none at 5.35 Å. The spins form alternating (012) layers, 2.8 Å apart. The pairs that O or Cl bridges at over 140° are Am–O–Am at 4.04 Å (180°), all opposed; and Am–Cl–Am at 5.35 Å (177°), all parallel.", "This is the lowest state found from 13 collinear starts. The list's distances and energies, per Am, are from rougher runs with fewer k-points, on the structure relaxed from parallel spins. With the two compared states relaxed and with the full k-points, this state lies 2.4 meV per Am below parallel spins. The list leaves out further states, from +40 up.", "r²SCAN puts the filled 5f levels of americium too high and the empty ones too low, which can close a gap. Such salts are usually insulators, so the real crystal may well have a gap."]}}